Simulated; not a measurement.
{"formula": "CsRb3K2As2", "space_group": "P3m1", "property": "relaxed structure and formation energy", "method": {"name": "r²SCAN+rVV10", "program": "dft"}, "notes": ["A learned potential took the relaxation's first steps, and DFT finished it. No distortion of lower symmetry was looked for, except any that an order of spins or orbitals brings, so the crystal may be unstable against one.", "The hull is built from a list of measured and predicted phases of these elements, in the same method. Most of those were relaxed by a learned potential and then loosely by DFT, which in a few left the potential's cell as it was.", "A label such as Rb1 counts that element's sites, in the structure's order.", "The formation energy is relative to bcc Cs, bcc Rb, bcc K and grey As.", "Our list of phases has no other structure of this formula, so none was compared."], "caution": "Some of these results are doubtful; see the notes after them.", "structure": {"cell": {"a": 5.848, "c": 10.928}, "sites": [["Cs", "1a", 0, 0, 0], ["Rb", "1a", 0, 0, 0.3337], ["Rb", "1b", "1/3", "2/3", 0.4968], ["Rb", "1b", "1/3", "2/3", 0.8297], ["K", "1c", "2/3", "1/3", 0.1698], ["K", "1c", "2/3", "1/3", 0.6574], ["As", "1a", 0, 0, 0.6605], ["As", "1b", "1/3", "2/3", 0.1692]], "relaxed_in": "r²SCAN+rVV10", "before_relaxation": {"source": "a calculated one from the Open Quantum Materials Database", "space_group": "P3m1", "cell": {"a": 5.964, "c": 11.153}, "sites": [["Cs", "1a", 0, 0, 0], ["Rb", "1a", 0, 0, 0.3375], ["Rb", "1b", "1/3", "2/3", 0.4964], ["Rb", "1b", "1/3", "2/3", 0.8317], ["K", "1c", "2/3", "1/3", 0.171], ["K", "1c", "2/3", "1/3", 0.6621], ["As", "1a", 0, 0, 0.6626], ["As", "1b", "1/3", "2/3", 0.169]]}}, "values": {"formation_energy_eV_per_atom": -0.452, "energy_above_hull_meV_per_atom": 3, "cohesive_energy_eV_per_atom": 1.86, "band_gap_eV": 0.3, "gap_is_direct": false, "least_direct_gap_eV": 0.47, "density_g_per_cm3": 3.17, "volume_Å3_per_atom": 40.46, "magnetic_order": "none", "dimensions_of_bonding": 3, "is_polar": true, "nearest_neighbours_Å": {"K–As": 3.38, "Rb–As": 3.57, "Rb–Rb": 3.64, "Cs–Rb": 3.65}, "neighbours": {"Cs": "4 Rb (1 at 3.65 and 3 at 3.86 Å), 4 As (1 at 3.71 and 3 at 3.85 Å) and 3 K at 3.85 Å [CsAs₄ tetrahedron, angles 99 to 119°]", "Rb1": "4 As (1 at 3.57 and 3 at 3.82 Å), 1 Cs at 3.65 Å, 3 Rb at 3.82 Å and 3 K at 3.82 Å [RbAs₄ tetrahedron, angles 100 to 118°]", "Rb2": "4 As (1 at 3.58 and 3 at 3.82 Å), 4 Rb (1 at 3.64 and 3 at 3.82 Å) and 3 K at 3.81 Å [RbAs₄ tetrahedron, angles 100 to 118°]", "Rb3": "1 Rb at 3.64 Å, 4 As (1 at 3.71 and 3 at 3.85 Å), 3 Cs at 3.86 Å and 3 K at 3.87 Å [RbAs₄ tetrahedron, angles 99 to 119°]", "K1": "3 As at 3.38 Å, 3 Rb at 3.82 Å and 3 Cs at 3.85 Å", "K2": "3 As at 3.38 Å and 6 Rb (3 at 3.81 and 3 at 3.87 Å)", "As1": "3 K at 3.38 Å, 7 Rb (1 at 3.57, 3 at 3.82 and 3 at 3.85 Å) and 1 Cs at 3.71 Å", "As2": "3 K at 3.38 Å, 5 Rb (1 at 3.58, 1 at 3.71 and 3 at 3.82 Å) and 3 Cs at 3.85 Å"}, "lowest_mixture_of_other_formulas": [{"formula": "Rb2KAs", "space_group": "P6_3/mmc", "share_of_atoms": 0.75, "formation_energy_eV_per_atom": -0.447, "structure_is_from": "OQMD"}, {"formula": "Cs2KAs", "space_group": "P6_3/mmc", "share_of_atoms": 0.25, "formation_energy_eV_per_atom": -0.478, "structure_is_from": "OQMD"}], "energy_above_that_mixture_meV_per_atom": 3}, "notes_on_the_results": {"notes": ["With a gap as narrow as this crystal's, r²SCAN+rVV10 can put the wrong valley lowest, as it does in Ge.", "No moments survive from a start with parallel spins.", "The band gap is indirect, from M to Γ. The least direct gap lies at Γ.", "In r²SCAN+rVV10, a gap as narrow as this crystal's is often half the real one, or less."], "on_the_method": {"known_error": "On compounds with a large volume per atom in our tests, it missed measured formation enthalpies by 0.06 eV per atom and volumes by 1.7% on average. Its competing phases and elements may have used any of our builds. Put on one zero, their energies agreed within 0.13 meV per atom in nine of ten, but about one magnetic run in fifty ended in another state."}}, "run_times": {"relaxation_and_ground_state": ["The learned potential PET-MAD, first guess at the structure, which DFT may not use (8 atoms): 13 s on 4 vCPUs (AMD EPYC).", "r²SCAN+rVV10 single point, 3 runs (8 atoms): from 12 s (75 k-points, light settings) to 19 s (75 k-points, spin-polarised, light settings) on 4 vCPUs (Intel Xeon), summing to 50 s.", "r²SCAN+rVV10 relaxation, 2 runs (8 atoms): 9 s (196 k-points, 2 steps) and 15 s (75 k-points, 6 steps) on 16 vCPUs (Intel Xeon).", "r²SCAN+rVV10 single point with band energies (8 atoms, 81 k-points, bands at 77 k-points): 14 s on 16 vCPUs (Intel Xeon).", "r²SCAN+rVV10 single point with band energies (8 atoms, 81 k-points, bands at 26 k-points): 31 s on 4 vCPUs (Intel Xeon).", "Together these used 16 vCPU-minutes."]}}